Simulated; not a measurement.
{"formula": "Ag2HgGeTe4", "space_group": "I-42m", "property": "electric field gradients and quadrupole couplings", "method": {"name": "r²SCAN+rVV10", "program": "dft", "known_error": "These runs use's own PAW data, which differ from the ground state's."}, "notes": ["The gradients are for atoms at rest. Vzz is the tensor's principal value of largest size. A coupling is the size of eQVzz/h, for the isotope's tabulated quadrupole moment Q (Stone, IAEA, INDC(NDS)-0833, 2021).", "Spin–orbit coupling is left out, which can move the gradients at and beside Hg and Te. In our tests it moved some heavy elements' by next to nothing, and Bi's in Bi₂Se₃ by over half.", "We haven't compared a gradient at Hg with measurement, so the known error doesn't cover it.", "The remaining notes are on the crystal's structure and ground state.", "r²SCAN+rVV10 puts Cu's and Ag's filled d levels too high, so such a compound's gap is typically 0.6 to 1.1 eV too narrow, and can close."], "caution": "Some of these results are doubtful; see the notes after them.", "values": {"sites": {"Ag": {"Vzz_1e21_V_per_m2": -2.1, "asymmetry": 0.0}, "Hg": {"Vzz_1e21_V_per_m2": 9.16, "asymmetry": 0.0, "Vzz_axis": "along c", "isotope": "201Hg", "quadrupole_coupling_size_MHz": 85.8, "highest_NQR_line_MHz": 42.9}, "Ge": {"Vzz_1e21_V_per_m2": -0.05, "asymmetry": 0.0, "isotope": "73Ge", "quadrupole_coupling_size_MHz": 0.214, "highest_NQR_line_MHz": 0.036}, "Te": {"Vzz_1e21_V_per_m2": 44.1, "asymmetry": 0.66}}}, "structure": {"cell": {"a": 6.333, "c": 12.622}, "sites": [["Ag", "4d", 0, 0.5, 0.25], ["Hg", "2a", 0, 0, 0], ["Ge", "2b", 0, 0, 0.5], ["Te", "8i", 0.2333, 0.2333, 0.3751]], "relaxed_in": "r²SCAN+rVV10", "starting_structure": "a calculated one from the Alexandria database"}, "ground_state": {"method": "r²SCAN+rVV10", "program": "dft", "energy_above_hull_meV_per_atom": 12, "magnetic_order": "none"}, "notes_on_the_results": {"notes": ["At Ag, Ge and Te, a coarser mesh of k-points may change the gradient by up to a quarter, or by 0.04 × 10²¹ V/m² where it is small."]}, "run_times": {"this_property": ["r²SCAN+rVV10 single point with electric field gradients (8 atoms, 1,600 k-points): 2.4 min on 4 vCPUs (Intel Xeon).", "r²SCAN+rVV10 single point with electric field gradients on a coarser k-mesh as a check (8 atoms, 800 k-points): 3.7 min on 4 vCPUs (Intel Xeon).", "Together these used 25 vCPU-minutes."]}}